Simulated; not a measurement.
{"formula": "BaLa2S4", "space_group": "Cmcm", "property": "orbital make-up of the electronic states", "method": {"name": "r²SCAN+rVV10, with Löwdin's projections of the states", "program": "our DFT code", "known_error": "In our tests on 61 crystals, our DFT code and VASP agreed within 0.05 eV on a centre and 1 point on a share nine times in ten, but another choice of orbitals often changes a share by 10 to 60% of itself, and typically moves a centre by 0.1 eV, or by 0.3 for an early metal's d and 0.7 for a metal's p."}, "notes": ["Our DFT code projects the states on free atoms' orbitals, made orthogonal by Löwdin's method, and our own script averages over energy, so counts and shares are approximate.", "A shell's centre is the mean energy of the middle 80% of its filled states, over all its element's atoms, and its marks are the means around their 10% and 90% points. Its count includes its share of the bonds, so a formally empty shell has one too.", "Energies are from the valence-band top, and states are counted down to −12 eV, or −17 for Ba 5p, La 5d and S 3p. A shell may have gaps between its marks, so its centre is a mean and needn't be a level. Weight in a distant band can pull a mark far out, and the centre too.", "The shares of the highest filled and the lowest empty state are means over any states that are degenerate with them. Those within 0.3 eV can differ, since a flatter band nearby can outweigh that state.", "The rest of the states lies in shells that aren't named, such as most elements' outer s, or in no orbital, as between the atoms. Most metals' empty p shells aren't projected on, so their neighbours' counts and shares take in part of that weight.", "The empty d shell of Ba is projected on for the shares, and not for the counts.", "The d shells of Ba and La are wide enough to take in part of the neighbours' states, so their weight in the filled states can be too high.", "The f shell of La is empty in the free atom, so its count is mixed in from other states, and its weight in the filled states depends much on the projection.", "r²SCAN puts the empty f levels of La too low, so their share of the lowest empty states can be too high.", "These states are calculated without spin–orbit coupling, which would split Ba 5p.", "The remaining notes are on the crystal's structure and ground state.", "The gap in r²SCAN+rVV10 is typically 20 to 30% too narrow, by our tests."], "caution": "The crystal's structure or ground state is in some doubt; see the notes after the results.", "values": {"filled_shells": {"Ba 5p": {"electrons_per_atom": 6.0, "centre_eV": -11.66, "lower_mark_eV": -12.2, "upper_mark_eV": -10.3}, "La 5d": {"electrons_per_atom": 1.7, "centre_eV": null, "lower_mark_eV": null, "upper_mark_eV": -0.8}, "La 4f": {"electrons_per_atom": 0.2, "centre_eV": -0.81, "lower_mark_eV": -3.8, "upper_mark_eV": -0.2}, "S 3p": {"electrons_per_atom": 4.9, "centre_eV": -1.22, "lower_mark_eV": -2.2, "upper_mark_eV": -0.3}}, "shares_within_0.3_eV_of_the_valence_band_top_percent": {"S 3p": 87, "La 4f": 4, "La 5d": 3, "Ba 5d": 2, "the rest": 3}, "shares_within_0.3_eV_of_the_conduction_band_bottom_percent": {"La 5d": 73, "Ba 5d": 12, "S 3p": 6, "La 4f": 4, "the rest": 5}, "shares_of_the_highest_filled_state_percent": {"S 3p": 87, "La 4f": 8, "Ba 5d": 2, "La 5d": 1, "the rest": 2}, "shares_of_the_lowest_empty_state_percent": {"La 5d": 74, "Ba 5d": 16, "S 3p": 5, "La 4f": 2, "the rest": 4}}, "structure": {"cell": {"a": 4.213, "b": 13.908, "c": 13.899}, "sites": [["Ba", "4c", 0, 0.1131, 0.25], ["La", "8f", 0, 0.3665, 0.0695], ["S", "4a", 0, 0, 0], ["S", "4c", 0, 0.4533, 0.25], ["S", "8f", 0, 0.2677, 0.6143]], "relaxed_in": "r²SCAN+rVV10", "starting_structure": "a calculated one from the Alexandria database"}, "ground_state": {"method": "r²SCAN+rVV10", "program": "our DFT code", "energy_above_hull_meV_per_atom": 38, "magnetic_order": "none"}, "notes_on_the_results": {"notes": ["Part of La 5d lies far down, among the s bands, which pull its lower mark down to −10.9 eV, and can pull its centre too, which comes out at −2.69 eV, so neither is given as a value.", "The highest energy at which Ba 5p holds most of the states is −11.41 eV, with no empty range between that and the next filled states.", "The remaining notes are on the crystal's structure and ground state.", "The crystal lies 38 meV per atom above another structure of this formula, one built by analogy with a form of BaNd₂S₄, in space group Pnma."]}, "run_times": {"this_property": ["Our DFT code, r²SCAN+rVV10 single point with density of states, 2 runs (14 atoms, 108 k-points, 784-point k-mesh for the density of states): 35 to 48 s each on 16 vCPUs (AMD EPYC).", "Of these, the runs added for the analysis of the shells (methods run: r²SCAN+rVV10) used 13 vCPU-minutes.", "Of these, the runs added for the analysis of the band edges (methods run: r²SCAN+rVV10) used 9.3 vCPU-minutes.", "A calculation may also rest on runs that weren't added for it."]}}